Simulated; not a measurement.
{"formula": "HfCu2Zn2", "space_group": "Pmmn", "property": "optical response and colour of a metal", "method": {"name": "r²SCAN", "program": "dft", "known_error": "In our tests on 21 metals, its reflectance near 633 nm missed the measured one by 4 percentage points in the median, but by 19 to 28 in copper, TiN and AuAl₂, and in an earlier test by 38 in VN."}, "notes": ["The spectrum is that of independent particles, without local fields or spin–orbit coupling. The free electrons' damping isn't calculated, but taken as 0.1 eV. The transitions between bands are smeared by 0.1 eV, and their lifetimes, which would smooth peaks and dips, are left out.", "A reflectance is a flat surface's at normal incidence, and the colour is that of its mirror reflection in daylight. They and ε are means over polarisations. The film is free-standing and has that mean ε, and the sunlight is AM1.5G. The sphere is far smaller than the wavelength, and a value for a range is a mean over photon energy. The dip is the lowest clear local minimum from 390 to 750 nm, and its place is only rough.", "r²SCAN puts the filled d bands of Cu too high, so any transitions from them begin too low, in a true metal by some tenths of an eV.", "The lowest plasmon is taken as the first energy at which ε₁ rises through zero with an ε₂ under 2, or under 5 if that zero is sharp. The strongest peak of energy loss can lie far higher. Over 8 eV ε₁ often grazes zero, so the plasmon can be many eV wide, and another zero could have counted. Its energy hasn't been tested against measurement."], "values": {"unscreened_plasma_energy_of_free_electrons_eV": 5.14, "least_unscreened_plasma_energy_over_polarisations_eV": 3.68, "polarisation_of_plasmon_and_onset": "along a", "lowest_plasmon_eV": 14.28, "interband_onset_eV": null, "reflectance_percent": {"450 nm": 43, "550 nm": 52, "633 nm": 59, "650 nm": 60}, "permittivity_at_633_nm": {"ε1": -7.5, "ε2": 12}, "dip_in_reflectance": {"wavelength_nm": 440, "reflectance_percent": 43}, "interband_ε2": {"0.5 eV": 88, "0.75 eV": 44, "1 eV": 30, "1.25 eV": 24, "1.5 eV": 22, "2 eV": 11, "3 eV": 13, "5 eV": 7.9}, "plasmonic_quality_−ε1/ε2_at_633_nm": 0.62, "colour_CIELAB": {"L*": 78, "a*": 2, "b*": 9, "C*": 9}, "sunlight_absorbed_by_an_opaque_piece_percent": 37, "daylight_through_a_10_nm_film_percent": 37, "width_of_hyperbolic_range_eV": 0.0, "absorption_of_a_small_sphere_in_water_um2_per_um3": {"400 to 700 nm": 19, "700 to 1350 nm": 5.2}, "mean_interband_ε2_from_800_to_2500_nm": 37}, "structure": {"origin_choice": 2, "cell": {"a": 2.988, "b": 4.21, "c": 11.585}, "sites": [["Hf", "2a", 0.25, 0.25, 0.2493], ["Cu", "2a", 0.25, 0.25, 0.6487], ["Cu", "2b", 0.25, 0.75, 0.9682], ["Zn", "2a", 0.25, 0.25, 0.8589], ["Zn", "2b", 0.25, 0.75, 0.53]], "relaxed_in": "r²SCAN", "starting_structure": "a calculated one from the Alexandria database"}, "ground_state": {"method": "r²SCAN", "program": "dft", "energy_above_hull_meV_per_atom": 77, "magnetic_order": "none"}, "notes_on_the_results": {"notes": ["The free electrons' plasma energy is 5.14 eV (6.4 along a, 5.0 along b and 3.7 along c). The plasmon is given for light polarised along a, where the crystal conducts best. With the transitions between bands, the lowest plasmon lies at 14.28 eV, where that polarisation's ε₁ rises through zero and ε₂, with the free electrons' part, is 0.78.", "Up to 8 eV, the mean ε₂ of the transitions between bands has a local peak of 14 at 3.2 eV. For light polarised along a, the ε₂ of the transitions between bands is already over 1 at 0.3 eV, the lowest energy that is looked at, so no onset is given. A clear window, in which it stays under 1 just above the plasmon, is looked for only where the plasmon lies under 5 eV.", "At 633 nm, by axis, ε is −18 + 13i along a, −2.0 + 9.9i along b and −2.7 + 13i along c. Depending on the polarisation, it reflects 77% along a, 47% along b and 52% along c, a contrast of 31 points by the unrounded values.", "The absorption of a small sphere of it in water has no strong, clear peak between 0.5 and 5 eV, but rises to 67 μm² per μm³ by 5 eV. The sphere's plasmon needs ε₁ near −3.5 and a small ε₂.", "From 2.10 eV to 3.53 eV, ε₁ is negative for one polarisation and positive for another, and that is the widest of several such stretches. But to count as hyperbolic it has to be larger in size than ε₂ in both, and no such range is 0.05 eV wide. Within that stretch it comes nearest at 2.69 eV, where ε is −4.4 + 7.4i along a, 6.0 + 10i along b and 2.7 + 12i along c."]}, "run_times": {"this_property": ["r²SCAN single point with independent-particle optics (10 atoms, 432 k-points, 216-point k-mesh for the optics, 147 bands, k·p interpolation between the k-points): 86 s on 4 vCPUs (AMD EPYC)."]}}